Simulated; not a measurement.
{"formula": "Ba2CrSnO6", "space_group": "I4/mmm", "property": "band gap", "method": {"name": "HSE06, without phonons or spin–orbit coupling, but for the values that name the coupling", "program": "dft", "known_error": "In our tests on 44 magnetic insulators of 3d metals, HSE06 missed the measured gap, mostly an edge of absorption, by 0.7 eV on average, and was usually too wide."}, "notes": ["Whether the gap is direct is judged in the zone of the magnetic cell, which is 4 times as large as the crystal's primitive cell and folds its bands.", "That is with the moments along c, and is only an estimate, since a magnet's band edges may be other states in the two methods.", "The remaining notes are on the crystal's structure and ground state.", "r²SCAN+U can choose the wrong magnetic order, or give one to a crystal that really has none.", "With a U, an order of the d orbitals can distort a crystal far more than it really does."], "structure": {"cell": {"a": 5.667, "c": 8.144}, "sites": [["Ba", "4d", 0, 0.5, 0.25], ["Cr", "2a", 0, 0, 0], ["Sn", "2b", 0, 0, 0.5], ["O", "4e", 0, 0, 0.2486], ["O", "8h", 0.2392, 0.2392, 0]], "relaxed_in": "r²SCAN+U (U = 1 eV on Cr)", "starting_structure": "a calculated one from the Alexandria database"}, "values": {"band_gap_eV": 2.15, "gap_type": "indirect", "least_direct_gap_eV": 2.19, "band_gap_with_spin_orbit_eV": 2.15, "sizes_of_the_largest_moments_within_atomic_spheres_μB": {"Cr": 1.72}}, "ground_state": {"method": "r²SCAN+U", "program": "dft", "energy_above_hull_meV_per_atom": 78, "band_gap_eV": 0.63, "band_gap_with_spin_orbit_eV": 0.62, "magnetic_order": "antiferromagnetic"}, "notes_on_the_results": {"notes": ["Spin–orbit coupling doesn't change the gap in r²SCAN+U on this structure, and so is taken not to change HSE06's.", "The remaining notes are on the crystal's structure and ground state.", "The crystal's structure is within 0.1 Å of space group Fm-3m.", "The crystal's relaxation began in space group Fm-3m with 10 atoms in the primitive cell, and didn't keep that symmetry."]}, "run_times": {"this_property": ["HSE06 single point with band energies (40 atoms, 16 k-points, bands at 5 k-points, spin-polarised): 75 s on 32 vCPUs (AMD EPYC)."]}}